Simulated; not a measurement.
{"formula": "Sr2Ca2Bi2S", "space_group": "I4/mmm", "property": "Seebeck coefficient against doping and temperature", "of": {"carriers": "holes"}, "method": {"name": "Boltzmann equation at a constant relaxation time, on HSE06's bands with spin–orbit coupling", "program": "The DFT code and BoltzTraP2 26.3.1", "known_error": "In our tests on 16 doped crystals with gaps under 1 eV in r²SCAN, it missed 66 measured coefficients by 20 μV/K in the median, and nine in ten by under 70. Our tests had bands that were fitted to HSE06's levels at fewer k-points. Our checks add no k-points between the lines that a note describes, so a value can occasionally be off by several times what they show, above all where many bands cross near an edge, as in a supercell."}, "notes": ["Each mass is that of one parabolic band with as many holes and the same conductivity or Seebeck coefficient. Those are of the holes alone, and count the undoped crystal's own among them.", "The values without an axis are for grains of all orientations side by side.", "While one sign of carrier conducts, the coefficient depends on how the relaxation time changes with energy, and not on its length. The second set of values has scattering in proportion to the density of states, which in doped crystals missed measurements by more, nearly always falling short, and sometimes had the wrong sign.", "The highest power factor is sought among the dopings of 10¹⁷ to 10²¹ per cm³ that give the coefficient the carriers' own sign, and leave the Fermi level within 0.5 eV of the gap.", "Doping only moves the Fermi level in the static crystal's bands, which is crude at 10²¹ per cm³. Phonon drag and polarons are left out, and whether the crystal can be so doped or so heated isn't calculated.", "The remaining notes are on the crystal's structure and ground state.", "Without spin–orbit coupling, the gap in r²SCAN+rVV10 of a compound of Pb, Bi or Po can be far wider than the real one, as it is in PbTe and Bi₂Te₃.", "With spin–orbit coupling a gap in r²SCAN+rVV10 is usually too narrow, so it needn't be nearer the real one than the gap without."], "caution": "Some of these results are doubtful; see the notes after them.", "structure": {"cell": {"a": 5.201, "c": 17.346}, "sites": [["Sr", "4e", 0, 0, 0.1738], ["Ca", "4c", 0, 0.5, 0], ["Bi", "4e", 0, 0, 0.3684], ["S", "2a", 0, 0, 0]], "relaxed_in": "r²SCAN+rVV10", "starting_structure": "a calculated one from the Alexandria database"}, "values": {"net_doping_per_cm3": [1e+18, 1e+19, 1e+20, 1e+21], "seebeck_coefficient_microvolt_per_K": {"300 K": [328, 163, 73, null], "600 K": [465, 278, 132, null], "900 K": [452, 347, 176, null]}, "seebeck_coefficient_with_scattering_by_density_of_states_microvolt_per_K": {"300 K": [null, null, 31, null], "600 K": [360, null, 61, null], "900 K": [359, 244, 94, null]}, "seebeck_coefficient_by_axis_microvolt_per_K": {"a": {"300 K": [357, 195, 83, null], "600 K": [500, 310, 146, null], "900 K": [444, 371, 190, null]}, "c": {"300 K": [null, null, 55, null], "600 K": [426, 239, 104, null], "900 K": [466, 308, 146, null]}}, "conductivity_over_relaxation_time_1e18_per_ohm_m_s": {"300 K": [null, 0.86, 6.5, null], "600 K": [0.076, 0.73, 6.2, null], "900 K": [0.074, 0.64, 5.8, null]}, "conductivity_over_relaxation_time_by_axis_1e18_per_ohm_m_s": {"a": {"300 K": [0.06, 0.58, 6.3, null], "600 K": [0.06, 0.6, 6.2, null], "900 K": [0.069, 0.6, 5.9, null]}, "c": {"300 K": [null, null, 6.9, null], "600 K": [0.11, 0.99, 6.3, null], "900 K": [0.084, 0.74, 5.6, null]}}, "undoped_seebeck_coefficient_microvolt_per_K": {"600 K": null, "900 K": -65}, "undoped_seebeck_coefficient_with_scattering_by_density_of_states_microvolt_per_K": {"600 K": null, "900 K": null}, "undoped_seebeck_coefficient_by_axis_microvolt_per_K": {"a": {"600 K": -294, "900 K": -167}, "c": {"600 K": null, "900 K": null}}, "undoped_conductivity_over_relaxation_time_1e18_per_ohm_m_s": {"600 K": 0.0016, "900 K": 0.037}, "undoped_conductivity_over_relaxation_time_by_axis_1e18_per_ohm_m_s": {"a": {"600 K": 0.0017, "900 K": 0.041}, "c": {"600 K": 0.0014, "900 K": 0.028}}, "undoped_carriers_of_each_sign_per_cm3": {"600 K": 9200000000000000.0, "900 K": 2.5e+17}, "fermi_level_below_the_valence_band_top_eV": {"300 K": [-0.03, 0.05, 0.18, null], "600 K": [-0.14, -0.01, 0.16, null], "900 K": [-0.27, -0.09, 0.13, null]}, "conductivity_mass_in_electron_masses": {"300 K": [null, 0.33, 0.43, null], "600 K": [0.37, 0.39, 0.45, null], "900 K": [0.43, 0.44, 0.49, null]}, "seebeck_mass_in_electron_masses": {"300 K": [null, 0.32, 0.54, null], "600 K": [0.4, 0.43, 0.55, null], "900 K": [0.49, 0.5, 0.56, null]}, "highest_power_factor_over_relaxation_time_1e10_W_per_m_K2_s": {"300 K": null, "600 K": 11, "900 K": 19}, "doping_at_that_power_factor_per_cm3": {"300 K": null, "600 K": 1e+20, "900 K": 2e+20}, "seebeck_coefficient_at_that_power_factor_microvolt_per_K": {"300 K": null, "600 K": 114, "900 K": 141}, "with_a_coefficient_of_at_least_100_microvolt_per_K": {"highest_power_factor_over_relaxation_time_1e10_W_per_m_K2_s": {"300 K": null}, "doping_at_that_power_factor_per_cm3": {"300 K": null}, "seebeck_coefficient_at_that_power_factor_microvolt_per_K": {"300 K": null}}, "gap_of_these_bands_eV": 0.77}, "ground_state": {"method": "r²SCAN+rVV10", "program": "dft", "energy_above_hull_meV_per_atom": 0, "magnetic_order": "none"}, "notes_on_the_results": {"notes": ["HSE06's levels were calculated at every k-point. A rough fit to them, from r²SCAN's bands, served only to choose the first of those k-points.", "The bands have a gap of 0.77 eV, against a gap of 0.65 eV in r²SCAN with spin–orbit coupling. HSE06 was made self-consistent on a thin k-mesh, which can widen a narrow gap by about 0.05 eV.", "Within 0.3 eV of their top, the valence bands have maxima at Γ (one valley) and at Γ (one valley, 0.10 eV lower).", "The sums count the calculated bands' states within 1.2 eV of the band edges, with BoltzTraP2's limit on the Fermi function's argument (fd._FD_XMAX) set to 60. For the second set, our script finds the mean squared velocity at each energy in bins of 0.005 meV, on up to eight randomly shifted k-meshes.", "BoltzTraP2 interpolated the bands from 259 k-points that symmetry leaves distinct, and misses further points near the edges by about 1 meV. The crystal's lattice planes lie up to 8.7 Å apart, so each k-point near a band edge was put on a line of 12 across the zone, at right angles to those planes. As a check, the sums were repeated with lines of half as many, and with a Fourier series that is smoother from one line to the next, each time with other random shifts. That changes the given tables of Seebeck coefficients and conductivities by 5% or less, with a coefficient's size taken as at least 86 μV/K and at most 500. Any that it changes by over 5%, or doesn't give, is null, as is an axis's coefficient wherever its conductivity is. So is any mass or power factor that rests on one, or itself changes by over 10%, or whose best doping isn't settled.", "The undoped crystal's own electrons and holes change the coefficient by 10 μV/K or more up to 10¹⁸ per cm³ at 900 K, and the second set's often at heavier doping and lower temperature too. Those values hang on the gap, and on giving electrons and holes the same relaxation time.", "The undoped values hang on the gap, and the coefficient above all on the assumption that electrons and holes have the same relaxation time. At 600 K they hold only for a perfect crystal, since a real one's defects can outnumber so few carriers. At 300 K so few carriers cross the gap that they aren't given.", "A Seebeck coefficient is also null where the Fermi level would lie over 0.5 eV beyond the gap, which wasn't calculated."]}, "run_times": {"this_property": ["r²SCAN single point, 2 runs (7 atoms): 6 s (36 k-points) and 9 s (147 k-points) on 4 vCPUs (AMD EPYC).", "r²SCAN single point with band energies, 2 runs (7 atoms, 36 k-points): 6 s (bands at 12 k-points) and 15 s (bands at 50 k-points) on 4 vCPUs (AMD EPYC).", "r²SCAN+SOC single point with band energies, 4 runs (7 atoms, 36 k-points): from 10 s (bands at 18 k-points) to 32 s (bands at 47 k-points) on 16 vCPUs (Intel Xeon), summing to 66 s.", "r²SCAN+SOC single point with band energies, 3 runs (7 atoms, 36 k-points): from 20 s (bands at 5 k-points) to 29 s (bands at 14 k-points) on 4 vCPUs (Intel Xeon), summing to 71 s.", "Gaussian-process model of a hybrid's correction to the bands, 5 runs: 1 to 2 s each on 4 vCPUs (AMD EPYC), summing to 8 s.", "HSE06+SOC single point with band energies, 4 runs (7 atoms, 25 k-points, light settings): from 51 s (bands at 21 k-points) to 1.7 min (bands at 17 k-points) on 16 vCPUs, summing to 5.7 min.", "HSE06+SOC single point with band energies, 3 runs (7 atoms, 25 k-points, light settings): from 2.3 min (bands at 7 k-points) to 21 min (bands at 148 k-points) on 16 vCPUs (Intel Xeon), summing to 42 min.", "BoltzTraP2, band interpolation and Boltzmann transport, 3 runs (7 atoms, 9 bands): from 13 s to 19 s (both of those: 259 irreducible k-points) on 4 vCPUs (Intel Xeon), summing to 50 s.", "BoltzTraP2, band interpolation and search for valleys (7 atoms, 9 bands, 109 irreducible k-points): 6 s on 4 vCPUs (Intel Xeon).", "Together these used 13 vCPU-hours."]}}